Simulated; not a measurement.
{"material": "amorphous Nb₀.₈Y₀.₂O₂.₃ on Ga₂AsSb", "family": "amorphous insulators on silicon, germanium and other cubic channels", "design": {"channel": "Ga2AsSb", "host": "Nb", "guest": "Y", "share": 0.2, "nitrogen": 0}, "what": "one cell of amorphous Nb₀.₈Y₀.₂O₂.₃", "formula": "Nb24Y6O69", "method": "Quenched from the melt with the learned potential PET-MAD, which also gave the vibrations, and relaxed with its cell in r²SCAN (our DFT code). The gap with vibrations is from one snapshot, so its difference from the gap at rest is noisy. A gap is at Γ. It passes over one filled level for every 20 anions, and up to as many empty ones that are spread over fewer than ten atoms. The number of empty levels that are passed over is 0 in r²SCAN, 0 in HSE06, and in dielectric-dependent PBE0 0 at rest and 1 in the snapshot. So those four gaps may not all end on the same level. With no empty level passed over in each, and the same filled ones, the gaps would be 3.59, 4.64, 5.54 and 5.26 eV. Our DFT code is version 0.2.0, and VASP is version 6.6.1, in our patched build r10. PET-MAD gives forces in two ways, as the gradient of its energy and by a quicker direct prediction, which needn't agree with it. This cell was quenched with the gradient, and the glasses in the method's own check against measurements with the direct forces. The optical permittivity is from r²SCAN in VASP.", "check_against_measurements": {"summary": "This method failed its check, against internal photoemission from one group on 12 channels and photoemission from seven groups on silicon. Between channels, a change in the insulator's conduction edge over the channel's valence edge was 0.68 eV off (root mean square), where 0.5 was allowed and predicting no change gives 0.70. A change of insulator was 0.69 eV off for electrons, against 0.64, and 0.87 for holes, against 0.92. Without silica, both were about twice as far off as predicting no change. Against internal photoemission, the conduction edges of insulators other than silica lay 0.5 eV too low on silicon, on average, and 0.5 eV too high on germanium. Barriers for holes were 0.7 eV too high on average, and Al₂O₃'s and HfO₂'s on silicon 0.9 to 2.3 eV too high. Nine of the alloy channels weren't compared, SiGe among them. The channel's gap, which the barrier for electrons subtracts, is unchecked, as are the density, the permittivity and the bonds.", "properties": {}}, "caveats": ["By our own rule, a cell is partly crystallised if its cations' strongest Bragg peak is over half a perfect crystal's. Glassy ones have 0.15 to 0.4 of it, and some lie between.", "The hybrid's gaps of these glasses can miss those of real films by about 2 eV either way. Silica's is 9.9 eV against a measured 8.9 (Afanas'ev and Stesmans, 2000)."], "quench_ps": 13.8, "partly_crystallised": false, "density_g_cm3": 3.957, "optical_permittivity_zz": 3.773, "gap_ev": {"r2scan": 3.595, "hse06": 4.64, "dielectric_dependent_pbe0": 5.543, "dielectric_dependent_pbe0_with_vibrations": 5.457}, "cations": {"Nb": {"anions_around": 5.417, "median_bond_angstrom": 1.952}, "Y": {"anions_around": 5.667, "median_bond_angstrom": 2.268}}, "largest_force_left_ev_angstrom": 0.054, "structure_from_learned_potential": {"lattice_angstrom": [[11.716, 0.0, 0.0], [0.0, 11.716, 0.0], [0.0, 0.0, 11.716]], "sites_fractional": [["O", 0.2279, 0.9347, 0.2635], ["O", 0.1283, 0.3795, 0.4111], ["O", 0.8444, 0.8464, 0.0118], ["Nb", 0.8528, 0.3229, 0.2762], ["Nb", 0.3935, 0.2075, 0.7865], ["O", 0.7897, 0.9938, 0.7294], ["Y", 0.0757, 0.0837, 0.9838], ["Nb", 0.9007, 0.8773, 0.4381], ["O", 0.5092, 0.4806, 0.3938], ["O", 0.1946, 0.8156, 0.8468], ["Y", 0.19, 0.4054, 0.5889], ["O", 0.4755, 0.2483, 0.3317], ["O", 0.599, 0.086, 0.3819], ["Nb", 0.2311, 0.9732, 0.4211], ["O", 0.8457, 0.2321, 0.1428], ["O", 0.2375, 0.9647, 0.0282], ["O", 0.7455, 0.2859, 0.9056], ["O", 0.8795, 0.4688, 0.3646], ["O", 0.2614, 0.801, 0.4521], ["O", 0.675, 0.5763, 0.9648], ["Nb", 0.4172, 0.6769, 0.7017], ["Nb", 0.0478, 0.7719, 0.8792], ["O", 0.8385, 0.6423, 0.139], ["O", 0.0879, 0.1463, 0.1622], ["O", 0.8087, 0.2255, 0.5998], ["O", 0.711, 0.2935, 0.3417], ["O", 0.5726, 0.0324, 0.6011], ["O", 0.1006, 0.4487, 0.7683], ["Nb", 0.7827, 0.522, 0.0585], ["O", 0.558, 0.277, 0.5558], ["Y", 0.6687, 0.8696, 0.6284], ["O", 0.9886, 0.9235, 0.8613], ["Nb", 0.3636, 0.3993, 0.3168], ["O", 0.616, 0.2012, 0.1145], ["Nb", 0.7861, 0.8059, 0.1517], ["Nb", 0.327, 0.8865, 0.1429], ["Y", 0.6961, 0.3235, 0.7123], ["O", 0.5273, 0.2788, 0.7905], ["O", 0.0216, 0.3719, 0.2287], ["Nb", 0.4947, 0.1307, 0.5149], ["O", 0.6387, 0.7619, 0.126], ["O", 0.3939, 0.8431, 0.758], ["Y", 0.187, 0.5972, 0.123], ["Nb", 0.7915, 0.9547, 0.876], ["Nb", 0.0348, 0.5016, 0.3577], ["Nb", 0.1513, 0.738, 0.5462], ["O", 0.2018, 0.4715, 0.9879], ["O", 0.8845, 0.0847, 0.967], ["O", 0.6766, 0.0458, 0.9447], ["O", 0.3793, 0.1551, 0.6331], ["O", 0.2113, 0.9665, 0.5937], ["O", 0.4548, 0.6357, 0.8455], ["O", 0.6261, 0.4738, 0.6291], ["O", 0.8299, 0.8077, 0.5562], ["O", 0.0942, 0.5895, 0.4984], ["O", 0.8753, 0.0301, 0.453], ["Nb", 0.6024, 0.9513, 0.306], ["Nb", 0.1141, 0.2333, 0.2863], ["O", 0.9976, 0.0609, 0.6495], ["O", 0.5442, 0.7268, 0.6303], ["Y", 0.573, 0.7383, 0.9485], ["O", 0.3154, 0.2501, 0.9347], ["O", 0.3435, 0.3663, 0.4797], ["O", 0.9443, 0.2282, 0.3742], ["O", 0.045, 0.2783, 0.5896], ["O", 0.7279, 0.9571, 0.2058], ["O", 0.475, 0.4097, 0.186], ["O", 0.8491, 0.4373, 0.7303], ["O", 0.4628, 0.9286, 0.2211], ["O", 0.7274, 0.4192, 0.1668], ["O", 0.6856, 0.8317, 0.8355], ["O", 0.0748, 0.2571, 0.9196], ["O", 0.2618, 0.2807, 0.2544], ["O", 0.3056, 0.7356, 0.1426], ["O", 0.0584, 0.8077, 0.6715], ["O", 0.2752, 0.5179, 0.273], ["O", 0.4206, 0.0589, 0.8515], ["Nb", 0.501, 0.4376, 0.5436], ["Nb", 0.1977, 0.3488, 0.891], ["O", 0.277, 0.3262, 0.7399], ["O", 0.0598, 0.8622, 0.4515], ["O", 0.1391, 0.1091, 0.4017], ["O", 0.4259, 0.8613, 0.9905], ["Nb", 0.9562, 0.4915, 0.8209], ["O", 0.191, 0.0388, 0.823], ["Nb", 0.753, 0.1775, 0.0126], ["Nb", 0.9393, 0.1756, 0.5401], ["O", 0.071, 0.7171, 0.0192], ["Nb", 0.5834, 0.3024, 0.2323], ["O", 0.2507, 0.6871, 0.6563], ["O", 0.6357, 0.8589, 0.4235], ["O", 0.9126, 0.4662, 0.9749], ["O", 0.9587, 0.6507, 0.8101], ["Nb", 0.3329, 0.9283, 0.8751], ["O", 0.3731, 0.0362, 0.4334], ["O", 0.8698, 0.8085, 0.2959], ["O", 0.3907, 0.5254, 0.6278], ["Nb", 0.104, 0.9641, 0.707], ["O", 0.0571, 0.6101, 0.2515]]}, "structure_after_r2scan": {"lattice_angstrom": [[11.311, -0.119, -0.171], [-0.119, 12.09, -0.086], [-0.171, -0.086, 11.872]], "sites_fractional": [["O", 0.2321, 0.9442, 0.2589], ["O", 0.1345, 0.4724, 0.4527], ["O", 0.8861, 0.829, 0.9845], ["Nb", 0.8587, 0.3396, 0.2692], ["Nb", 0.3805, 0.1848, 0.8153], ["O", 0.8, 0.9861, 0.7242], ["Y", 0.098, 0.1, 0.9706], ["Nb", 0.8705, 0.9075, 0.4095], ["O", 0.5195, 0.4492, 0.4136], ["O", 0.1788, 0.822, 0.8349], ["Y", 0.2036, 0.4035, 0.6103], ["O", 0.4734, 0.203, 0.3901], ["O", 0.6142, 0.0536, 0.3239], ["Nb", 0.2031, 0.9601, 0.4131], ["O", 0.8308, 0.2347, 0.1469], ["O", 0.2248, 0.955, 0.0195], ["O", 0.7411, 0.2751, 0.9205], ["O", 0.8747, 0.4672, 0.374], ["O", 0.2253, 0.8006, 0.4332], ["O", 0.6689, 0.5907, 0.9892], ["Nb", 0.4076, 0.6745, 0.6897], ["Nb", 0.0343, 0.7769, 0.8973], ["O", 0.8321, 0.6758, 0.1612], ["O", 0.0855, 0.1339, 0.1532], ["O", 0.8137, 0.2365, 0.6107], ["O", 0.7136, 0.28, 0.3419], ["O", 0.5713, 0.0208, 0.5789], ["O", 0.1105, 0.4566, 0.7824], ["Nb", 0.7925, 0.5504, 0.0769], ["O", 0.5463, 0.2652, 0.5926], ["Y", 0.6615, 0.87, 0.6403], ["O", 0.9983, 0.942, 0.8572], ["Nb", 0.3796, 0.3712, 0.33], ["O", 0.6179, 0.1307, 0.1275], ["Nb", 0.835, 0.8377, 0.1436], ["Nb", 0.3174, 0.8854, 0.1343], ["Y", 0.6921, 0.3104, 0.7355], ["O", 0.5174, 0.2575, 0.8226], ["O", 0.021, 0.353, 0.2317], ["Nb", 0.4657, 0.1222, 0.5365], ["O", 0.6539, 0.8281, 0.0983], ["O", 0.3949, 0.8402, 0.7504], ["Y", 0.2063, 0.5875, 0.1386], ["Nb", 0.805, 0.9553, 0.8702], ["Nb", 0.0178, 0.5477, 0.3853], ["Nb", 0.1249, 0.7675, 0.5557], ["O", 0.2204, 0.4647, 0.0033], ["O", 0.8978, 0.0949, 0.9524], ["O", 0.6816, 0.0429, 0.9218], ["O", 0.3671, 0.1358, 0.6604], ["O", 0.1988, 0.9294, 0.6003], ["O", 0.4546, 0.6415, 0.831], ["O", 0.62, 0.4588, 0.6615], ["O", 0.7887, 0.8311, 0.5139], ["O", 0.0089, 0.6674, 0.4888], ["O", 0.8556, 0.0497, 0.451], ["Nb", 0.6345, 0.9732, 0.1886], ["Nb", 0.0949, 0.2102, 0.2837], ["O", 0.0052, 0.0773, 0.6419], ["O", 0.5345, 0.725, 0.6153], ["Y", 0.5754, 0.7447, 0.9437], ["O", 0.278, 0.2186, 0.9502], ["O", 0.342, 0.3471, 0.4966], ["O", 0.9407, 0.234, 0.375], ["O", 0.0586, 0.2841, 0.5758], ["O", 0.7899, 0.9956, 0.118], ["O", 0.4833, 0.3169, 0.2159], ["O", 0.8482, 0.4343, 0.7594], ["O", 0.4654, 0.9481, 0.172], ["O", 0.7578, 0.44, 0.1744], ["O", 0.6923, 0.8308, 0.8294], ["O", 0.0536, 0.2816, 0.9202], ["O", 0.2464, 0.2679, 0.2947], ["O", 0.3087, 0.739, 0.1615], ["O", 0.0203, 0.8219, 0.6721], ["O", 0.3141, 0.4882, 0.2638], ["O", 0.4246, 0.0443, 0.876], ["Nb", 0.4987, 0.419, 0.5636], ["Nb", 0.1953, 0.3503, 0.9022], ["O", 0.282, 0.3176, 0.7638], ["O", 0.0332, 0.8945, 0.4563], ["O", 0.1114, 0.0951, 0.397], ["O", 0.4067, 0.8355, 0.9818], ["Nb", 0.9636, 0.4997, 0.838], ["O", 0.2023, 0.0414, 0.8114], ["Nb", 0.7639, 0.1623, 0.0143], ["Nb", 0.9381, 0.1867, 0.5375], ["O", 0.0957, 0.7084, 0.0162], ["Nb", 0.5875, 0.2066, 0.2751], ["O", 0.2343, 0.687, 0.6396], ["O", 0.7372, 0.8794, 0.2879], ["O", 0.9233, 0.5004, 0.9929], ["O", 0.9605, 0.6538, 0.8152], ["Nb", 0.3273, 0.9146, 0.8672], ["O", 0.3464, 0.028, 0.4567], ["O", 0.949, 0.8679, 0.2508], ["O", 0.3832, 0.519, 0.631], ["Nb", 0.0878, 0.9677, 0.7089], ["O", 0.0621, 0.5969, 0.2492]]}, "run_times": ["r²SCAN and HSE06 on the channel's crystal in our DFT code (8 atoms): 91 s on 16 vCPUs (AMD EPYC).", "melt and quench of the insulator on the channel with PET-MAD, 10 runs (232 atoms): 1,134 to 1,478 s each on 16 vCPUs (AMD EPYC).", "r²SCAN relaxation of the stack in our DFT code, 10 runs (232 atoms): 359 to 1,336 s each on 16 vCPUs (AMD EPYC, Intel Xeon).", "melt, quench and vibrations of the glass with PET-MAD, on its energy's gradient, 6 runs (99 atoms): 3,350 to 3,581 s each on 4 vCPUs (AMD EPYC).", "r²SCAN relaxation of the glass in our DFT code, 6 runs (99 atoms): 157 to 786 s each on 16 vCPUs (AMD EPYC, Intel Xeon).", "levels of the glass in our DFT code, once with HSE06 and twice with dielectric-dependent PBE0, 6 runs (99 atoms): 423 to 667 s each on 16 vCPUs (Intel Xeon)."]}